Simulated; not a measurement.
{"formula": "CuMn2(PO4)2", "space_group": "P-1", "property": "infrared spectrum", "method": {"name": "r²SCAN+U (U = 1.7 eV on Mn), from the harmonic vibrations at Γ and the Born charges, with those charges from Berry phases, and with the electronic permittivity in HSE06", "program": "dft", "known_error": "In our tests of r²SCAN on 200 measured infrared and Raman lines of 41 crystals, half of the frequencies were within 1.6% and nine in ten within 7%, soft ones worst, but no intensity was compared with a measurement; none of those tests was on a magnet."}, "notes": ["In our tests HSE06's electronic permittivity was 5% below the measured one in MnO, and 7 to 25% below PBEsol+U's in four oxides.", "By symmetry, the optical modes are 18Ag, seen in Raman spectra alone; and 18Au, seen in infrared spectra alone.", "Only a few kinds of bond are examined in naming a mode's motion, so it may also stretch others.", "The lines are at their harmonic, transverse frequencies. Stability away from Γ wasn't calculated. Intensities are areas, averaged over directions and for a mole of the formula as it's written. A relative one has the largest as 100, and is null where symmetry forbids the line. Only the main shares of the kinetic energy are given.", "The remaining notes are on the crystal's structure and ground state.", "r²SCAN+U can choose the wrong magnetic order, or give one to a crystal that really has none."], "caution": "Some of these results are doubtful; see the notes after them.", "values": {"infrared_active_lines": 18, "strongest_line_cm-1": 952, "its_intensity_km_per_mol": 1962, "total_intensity_km_per_mol": 8135, "highest_polar_longitudinal_frequency_cm-1": 1161, "lines": [{"frequency_cm-1": 107, "symmetry": "Ag", "relative_intensity": null, "raman_active": true, "kinetic_energy": "O 47%, Mn 42%"}, {"frequency_cm-1": 124, "symmetry": "Au", "relative_intensity": 0, "raman_active": false, "kinetic_energy": "Cu 65%, O 21%"}, {"frequency_cm-1": 125, "symmetry": "Ag", "relative_intensity": null, "raman_active": true, "kinetic_energy": "Mn 76%, O 16%"}, {"frequency_cm-1": 155, "symmetry": "Au", "relative_intensity": 5, "raman_active": false, "kinetic_energy": "O 56%, Mn 23%, Cu 19%"}, {"frequency_cm-1": 159, "symmetry": "Ag", "relative_intensity": null, "raman_active": true, "kinetic_energy": "Mn 48%, O 33%, P 19%"}, {"frequency_cm-1": 183, "symmetry": "Ag", "relative_intensity": null, "raman_active": true, "kinetic_energy": "O 94%", "motion": "turns PO₄ groups"}, {"frequency_cm-1": 188, "symmetry": "Au", "relative_intensity": 3, "raman_active": false, "kinetic_energy": "Mn 45%, Cu 33%, O 18%"}, {"frequency_cm-1": 195, "symmetry": "Ag", "relative_intensity": null, "raman_active": true, "kinetic_energy": "O 46%, Mn 45%"}, {"frequency_cm-1": 203, "symmetry": "Au", "relative_intensity": 11, "raman_active": false, "kinetic_energy": "Mn 53%, O 38%"}, {"frequency_cm-1": 236, "symmetry": "Au", "relative_intensity": 12, "raman_active": false, "kinetic_energy": "O 66%, Mn 21%"}, {"frequency_cm-1": 245, "symmetry": "Ag", "relative_intensity": null, "raman_active": true, "kinetic_energy": "O 69%, Mn 19%"}, {"frequency_cm-1": 251, "symmetry": "Au", "relative_intensity": 10, "raman_active": false, "kinetic_energy": "Cu 47%, O 34%, Mn 16%"}, {"frequency_cm-1": 256, "symmetry": "Ag", "relative_intensity": null, "raman_active": true, "kinetic_energy": "O 52%, Mn 28%, P 21%", "motion": "shifts PO₄ groups"}, {"frequency_cm-1": 265, "symmetry": "Au", "relative_intensity": 12, "raman_active": false, "kinetic_energy": "O 59%, Mn 19%, Cu 17%"}, {"frequency_cm-1": 304, "symmetry": "Ag", "relative_intensity": null, "raman_active": true, "kinetic_energy": "O 61%, Mn 23%, P 16%"}, {"frequency_cm-1": 339, "symmetry": "Au", "relative_intensity": 21, "raman_active": false, "kinetic_energy": "O 64%"}, {"frequency_cm-1": 385, "symmetry": "Au", "relative_intensity": 6, "raman_active": false, "kinetic_energy": "O 55%, Cu 28%"}, {"frequency_cm-1": 387, "symmetry": "Ag", "relative_intensity": null, "raman_active": true, "kinetic_energy": "O 75%", "motion": "turns PO₄ groups"}, {"frequency_cm-1": 399, "symmetry": "Au", "relative_intensity": 1, "raman_active": false, "kinetic_energy": "O 92%", "motion": "bends PO₄ groups"}, {"frequency_cm-1": 409, "symmetry": "Ag", "relative_intensity": null, "raman_active": true, "kinetic_energy": "O 96%", "motion": "bends PO₄ groups"}, {"frequency_cm-1": 470, "symmetry": "Ag", "relative_intensity": null, "raman_active": true, "kinetic_energy": "O 98%", "motion": "bends PO₄ groups"}, {"frequency_cm-1": 515, "symmetry": "Au", "relative_intensity": 7, "raman_active": false, "kinetic_energy": "O 84%", "motion": "bends PO₄ groups"}, {"frequency_cm-1": 543, "symmetry": "Au", "relative_intensity": 15, "raman_active": false, "kinetic_energy": "O 70%, P 26%", "motion": "bends PO₄ groups"}, {"frequency_cm-1": 556, "symmetry": "Ag", "relative_intensity": null, "raman_active": true, "kinetic_energy": "O 73%, P 26%", "motion": "bends PO₄ groups"}, {"frequency_cm-1": 598, "symmetry": "Ag", "relative_intensity": null, "raman_active": true, "kinetic_energy": "O 81%, P 18%", "motion": "bends PO₄ groups"}, {"frequency_cm-1": 602, "symmetry": "Au", "relative_intensity": 21, "raman_active": false, "kinetic_energy": "O 80%, P 17%", "motion": "bends PO₄ groups"}, {"frequency_cm-1": 615, "symmetry": "Au", "relative_intensity": 20, "raman_active": false, "kinetic_energy": "O 79%, P 16%", "motion": "bends PO₄ groups"}, {"frequency_cm-1": 616, "symmetry": "Ag", "relative_intensity": null, "raman_active": true, "kinetic_energy": "O 83%, P 17%", "motion": "bends PO₄ groups"}, {"frequency_cm-1": 932, "symmetry": "Au", "relative_intensity": 15, "raman_active": false, "kinetic_energy": "O 93%", "motion": "stretches P–O"}, {"frequency_cm-1": 934, "symmetry": "Ag", "relative_intensity": null, "raman_active": true, "kinetic_energy": "O 90%", "motion": "stretches P–O"}, {"frequency_cm-1": 950, "symmetry": "Ag", "relative_intensity": null, "raman_active": true, "kinetic_energy": "O 66%, P 34%", "motion": "stretches P–O antisymmetrically"}, {"frequency_cm-1": 952, "symmetry": "Au", "relative_intensity": 100, "raman_active": false, "kinetic_energy": "O 65%, P 35%", "motion": "stretches P–O antisymmetrically"}, {"frequency_cm-1": 986, "symmetry": "Au", "relative_intensity": 83, "raman_active": false, "kinetic_energy": "O 60%, P 40%", "motion": "stretches P–O antisymmetrically"}, {"frequency_cm-1": 1035, "symmetry": "Ag", "relative_intensity": null, "raman_active": true, "kinetic_energy": "O 62%, P 38%", "motion": "stretches P–O antisymmetrically"}, {"frequency_cm-1": 1082, "symmetry": "Ag", "relative_intensity": null, "raman_active": true, "kinetic_energy": "O 58%, P 42%", "motion": "stretches P–O antisymmetrically"}, {"frequency_cm-1": 1088, "symmetry": "Au", "relative_intensity": 70, "raman_active": false, "kinetic_energy": "O 58%, P 42%", "motion": "stretches P–O antisymmetrically"}]}, "structure": {"cell": {"a": 4.818, "b": 5.439, "c": 6.585, "alpha": 72.63, "beta": 86.68, "gamma": 69.2}, "sites": [["Cu", "1a", 0, 0, 0], ["Mn", "2i", 0.2891, 0.2633, 0.3064], ["P", "2i", 0.3663, 0.3369, 0.7805], ["O", "2i", 0.1721, 0.6328, 0.6696], ["O", "2i", 0.235, 0.2222, -0.0057], ["O", "2i", 0.3217, 0.6637, 0.1668], ["O", "2i", 0.3936, 0.1478, 0.6409]], "relaxed_in": "r²SCAN+U (U = 1.7 eV on Mn)", "starting_structure": "a calculated one from the Open Quantum Materials Database"}, "ground_state": {"method": "r²SCAN+U", "program": "dft", "energy_above_hull_meV_per_atom": 0, "magnetic_order": "ferrimagnetic"}, "notes_on_the_results": {"notes": ["The second strongest line, at 986 cm⁻¹, is 83% as strong as the strongest, so a small error could make them change places.", "The Born charges, as means over directions and each element's atoms, are 1.85 for Cu, 2.44 for Mn, 3.51 for P and −1.72 for O. A line's dipole needn't follow from the mean Born charges, since their principal values run from 0.91 to 2.51 for Cu and from −2.66 to −0.94 for O.", "The remaining notes are on the crystal's structure and ground state.", "The crystal has moments on Cu, which has no U, and in our tests on such compounds the gap in r²SCAN+U was typically a third of HSE06's."]}, "run_times": {"this_property": ["r²SCAN+U finite-difference Γ-point phonons with their ground state (13 atoms, 160 k-points, spin-polarised): 5.6 min on 16 vCPUs (AMD EPYC).", "r²SCAN+U single point with Berry-phase polarisation, 40 runs (13 atoms, 336 k-points, spin-polarised): 18 to 41 s each on 16 vCPUs, summing to 23 min.", "HSE06 single point (13 atoms, 60 k-points, spin-polarised): 40 s on 16 vCPUs (AMD EPYC).", "HSE06 DFPT permittivity and Born charges with their ground state (13 atoms, 60 k-points, further k-points of its own for the field's response, spin-polarised): 4.5 min on 32 vCPUs (AMD EPYC).", "Together these used 10 vCPU-hours."]}}